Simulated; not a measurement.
{"formula": "CoZrSbO6", "space_group": "P4_2nm", "property": "orbital make-up of the electronic states", "method": {"name": "r²SCAN+U (U = 2.3 eV on Co), with Löwdin's projections of the states", "program": "our DFT code", "known_error": "In our tests on eleven compounds of Cr to Ni, VASP's U, which acts on other orbitals than our DFT code's, gave the d states 1 to 9 points more of the valence edge, in one made the lowest empty state another band's, and moved the d states' centre up by up to 0.4 eV and the anion's p down by up to 0.6 in the five where those were compared, while another choice of orbitals often changes a share by 10 to 60% of itself."}, "notes": ["Our DFT code projects the states on free atoms' orbitals, made orthogonal by Löwdin's method, and our own script averages over energy, so counts and shares are approximate.", "A shell's centre is the mean energy of the middle 80% of its filled states, over all its element's atoms, and its marks are the means around their 10% and 90% points. Its count includes its share of the bonds, so a formally empty shell has one too.", "What a shell has below the lowest energy that is counted, as in the 2s bands of N, O and F, is left out, so its count can be short.", "Energies are from the valence-band top, and states are counted down to −12 eV, or −17 for Sb 5s. A shell may have gaps between its marks, so its centre is a mean and needn't be a level. Weight in a distant band can pull a mark far out, and the centre too.", "The U lowers the filled states of the shell that it acts on and raises the empty ones, so these figures depend on its size.", "The shares of the highest filled and the lowest empty state are means over any states that are degenerate with them. Those within 0.3 eV can differ, since a flatter band nearby can outweigh that state.", "The rest of the states lies in shells that aren't named, such as most elements' outer s, or in no orbital, as between the atoms. Most metals' empty p shells aren't projected on, so their neighbours' counts and shares take in part of that weight.", "These states are calculated without spin–orbit coupling, which would split Sb 5p.", "The remaining notes are on the crystal's structure and ground state.", "In our tests on oxides, the gap in r²SCAN with a U missed measured ones by 0.5 eV on average, and was about as often too wide as too narrow.", "r²SCAN+U can choose the wrong magnetic order, or give one to a crystal that really has none."], "caution": "The crystal's structure or ground state is in some doubt; see the notes after the results.", "values": {"filled_shells": {"Co 3d": {"electrons_per_atom": 6.7, "centre_eV": -4.94, "lower_mark_eV": -6.8, "upper_mark_eV": -1.5}, "Zr 4d": {"electrons_per_atom": 1.7, "centre_eV": -3.47, "lower_mark_eV": -6.0, "upper_mark_eV": -1.4}, "Sb 5s": {"electrons_per_atom": 0.7, "centre_eV": -8.18, "lower_mark_eV": -8.5, "upper_mark_eV": -5.7}, "Sb 5p": {"electrons_per_atom": 1.0, "centre_eV": -4.82, "lower_mark_eV": -6.2, "upper_mark_eV": -2.7}, "O 2p": {"electrons_per_atom": 5.0, "centre_eV": -2.58, "lower_mark_eV": -5.6, "upper_mark_eV": -0.8}}, "shares_within_0.3_eV_of_the_valence_band_top_percent": {"O 2p": 97, "Co 3d": 2, "the rest": 1}, "shares_within_0.3_eV_of_the_conduction_band_bottom_percent": {"Co 3d": 86, "O 2p": 12, "Zr 4d": 1, "the rest": 1}, "shares_of_the_highest_filled_state_percent": {"O 2p": 99}, "shares_of_the_lowest_empty_state_percent": {"Co 3d": 87, "O 2p": 10, "Zr 4d": 1, "Sb 5p": 1, "the rest": 1}}, "structure": {"cell": {"a": 4.704, "c": 9.405}, "sites": [["Co", "2a", 0, 0, 0], ["Zr", "2a", 0, 0, 0.3307], ["Sb", "2a", 0, 0, 0.6681], ["O", "4c", 0.1878, 0.1878, 0.832], ["O", "4c", 0.2008, 0.2008, 0.5089], ["O", "4c", 0.2029, 0.2029, 0.1654]], "relaxed_in": "r²SCAN+U (U = 2.3 eV on Co)", "starting_structure": "a calculated one from the Alexandria database"}, "ground_state": {"method": "r²SCAN+U", "program": "our DFT code", "energy_above_hull_meV_per_atom": 79, "magnetic_order": "antiferromagnetic", "kind_of_order_is_decided_in_this_method": false}, "notes_on_the_results": {"notes": ["The remaining notes are on the crystal's structure and ground state.", "The electrons with a U may settle in several states, and this is the lowest that a search found in this cell."]}, "run_times": {"this_property": ["Our DFT code, r²SCAN+U single point with density of states (36 atoms, 54 k-points, 432-point k-mesh for the density of states, spin-polarised): 7.2 min on 16 vCPUs (AMD EPYC)."]}}